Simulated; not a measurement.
{"formula": "MgBeTe2", "space_group": "I-42d", "property": "lattice thermal conductivity", "of": {"temperature_K": 300}, "method": {"name": "the phonons' Boltzmann equation with three-phonon, four-phonon and isotope scattering, and wave-like tunnelling between branches, on forces from r²SCAN+rVV10", "program": "The DFT code, phono3py 4.13 and FourPhonon 1.3, with our own scripts for the force constants", "known_error": "In our test of r²SCAN near 300 K on 44 crystals that are bonded in three dimensions, it lay typically 13% above single crystals' measured values and 50% above polycrystals', and one in ten was off by a factor of 2."}, "notes": ["Mg and Be are ordered here on sites with like surroundings, over which a real sample may mix them at random. The conductivity is the ordered model's. Scattering by disorder is left out, so the disordered alloy's may be several times lower, above all where it mixes unlike masses.", "The conductivity is a mean over directions, for the perfect lattice as it is at 0 K, whether or not that survives to this temperature.", "The force constants were fitted to the forces in 140 randomly displaced supercells, with Born charges found by perturbation theory with r²SCAN.", "The strongest bonds set the cubic forces' share, which says little of a loosely held atom.", "The carriers' medians are weighted by the heat that each mode carries, and that of the free path needn't be the product of the other two. These medians follow whichever modes still carry the heat, so more scattering can raise them.", "Branches are counted from the lowest at each wavevector.", "The phonons' mesh has 1,210 wavevectors, and a listed mode's share of the heat is that of all its equivalent wavevectors together. The modes nearest Γ also stand for the longer waves that the mesh misses, so their shares, and those of the lowest frequencies, depend on the mesh.", "Tunnelling between branches is in the conductivity, and is left out of the shares of the heat and of the medians.", "The grains' walls are taken to scatter every phonon. The values by axis within one grain have the bulk crystal's tunnelling.", "Wavevectors q are in the reciprocal axes of the conventional cell.", "The values leave out spin–orbit coupling.", "The remaining notes are on the crystal's structure and ground state.", "The gap in r²SCAN+rVV10 is typically 20 to 30% too narrow, by our tests.", "With spin–orbit coupling a gap in r²SCAN+rVV10 is usually too narrow, so it needn't be nearer the real one than the gap without."], "structure": {"cell": {"a": 6.129, "c": 11.684}, "sites": [["Mg", "4a", 0, 0, 0], ["Be", "4b", 0, 0, 0.5], ["Te", "8d", 0.294, 0.25, 0.125]], "relaxed_in": "r²SCAN+rVV10", "starting_structure": "a calculated one, made by putting other elements into a structure from the Materials Project or the Crystallography Open Database and relaxing it with the learned potential PET-OMat"}, "values": {"conductivity_W_per_m_K": 15, "conductivity_by_axis_W_per_m_K": {"a": 16, "b": 16, "c": 14}, "isotopically_pure_conductivity_W_per_m_K": 17, "conductivity_in_100_nm_grains_W_per_m_K": 7.1, "conductivity_by_axis_within_one_100_nm_grain_W_per_m_K": {"a": 7.4, "b": 7.4, "c": 6.5}, "frequency_below_which_heat_is_carried_in_100_nm_grains_cm-1": {"50%": 71, "90%": 109}, "percent_of_heat_by_the_lowest_three_branches_in_100_nm_grains": 43, "lattice_thermal_diffusivity_mm2_per_s": 11, "isochoric_heat_capacity_MJ_per_m3_K": 1.35, "heat_carriers": {"median_free_path_nm": 93, "median_speed_km_per_s": 2.0, "median_lifetime_ps": 47, "percent_of_heat_capacity_that_carries_half_the_heat": 2.6}, "frequency_below_which_heat_is_carried_cm-1": {"50%": 48, "90%": 97}, "percent_of_heat_by_frequency_cm-1": {"0 to 20": 12, "20 to 40": 26, "40 to 60": 21, "60 to 80": 14, "80 to 100": 18, "100 to 120": 6, "over 120": 3}, "percent_of_heat_by_branch": {"1": 23, "2": 19, "3": 20, "4": 3, "5": 7, "6": 6, "7 to 24": 22}, "modes_that_carry_the_most_heat": [{"branch": 3, "at": "q = (1/11, 0, 0)", "equivalent_wavevectors": 4, "frequency_cm-1": 20, "speed_km_per_s": 4.1, "lifetime_ps": 270, "percent_of_heat": 3.1}, {"branch": 1, "at": "q = (1/11, 0, 0)", "equivalent_wavevectors": 4, "frequency_cm-1": 11, "speed_km_per_s": 2.3, "lifetime_ps": 790, "percent_of_heat": 2.9}, {"branch": 3, "at": "q = (1/11, 0, 1/5)", "equivalent_wavevectors": 8, "frequency_cm-1": 32, "speed_km_per_s": 4.1, "lifetime_ps": 120, "percent_of_heat": 2.6}, {"branch": 2, "at": "q = (1/11, 0, 0)", "equivalent_wavevectors": 4, "frequency_cm-1": 13, "speed_km_per_s": 2.6, "lifetime_ps": 500, "percent_of_heat": 2.3}, {"branch": 3, "at": "q = (0, 0, 1/5)", "equivalent_wavevectors": 2, "frequency_cm-1": 21, "speed_km_per_s": 3.7, "lifetime_ps": 240, "percent_of_heat": 1.4}, {"branch": 3, "at": "q = (1/11, 1/11, 0)", "equivalent_wavevectors": 4, "frequency_cm-1": 30, "speed_km_per_s": 4.1, "lifetime_ps": 130, "percent_of_heat": 1.4}, {"branch": 3, "at": "q = (1/11, 1/11, 1/5)", "equivalent_wavevectors": 8, "frequency_cm-1": 40, "speed_km_per_s": 4.2, "lifetime_ps": 63, "percent_of_heat": 1.3}, {"branch": 1, "at": "q = (2/11, 1/11, 1/5)", "equivalent_wavevectors": 16, "frequency_cm-1": 26, "speed_km_per_s": 2.4, "lifetime_ps": 110, "percent_of_heat": 1.2}], "heat_capacity_weighted_anharmonic_linewidth_percent_of_frequency": 0.48, "cubic_forces_at_classical_thermal_displacements_percent_of_harmonic": 20, "four_phonon_percent_of_heat_carrying_phonons_scattering": 13, "tunnelling_percent_of_conductivity": 1}, "ground_state": {"method": "r²SCAN+rVV10", "program": "dft", "energy_above_hull_meV_per_atom": 38, "magnetic_order": "none"}, "notes_on_the_results": {"notes": ["The conductivity would be 18% higher without four-phonon scattering, and 1% lower in the relaxation-time approximation.", "Our own correction for the longest sound waves, which phono3py's mesh samples poorly, gives 9% of the conductivity.", "By the fitted force constants, the lowest optical mode at Γ is 68 cm⁻¹, with 87% of its kinetic energy on Te and 12% on Mg; and the lowest mode of the waves that double the cell, at q = (1/2, 0, 1/2), is 51 cm⁻¹, with 91% of its kinetic energy on Te.", "A separate calculation of its harmonic spectrum, by frozen waves, found no imaginary mode at its own wavevectors."]}, "run_times": {"this_property": ["Drawing of randomly displaced supercells: 1 s on 4 vCPUs (Intel Xeon).", "r²SCAN+rVV10 single point, 48 runs: from 8 s (24 atoms, 9 k-points) to 71 s (40 atoms, 12 k-points) on 4 vCPUs, summing to 20 min.", "r²SCAN+rVV10 single point, 6 runs: from 3 s (40 atoms, 9 k-points) to 3 s (40 atoms, 16 k-points) on one H100 GPU, summing to 18 s.", "r²SCAN+rVV10 single point, 90 runs: from 5 s (24 atoms, 12 k-points) to 26 s (40 atoms, 2×2×2 k-mesh) on 16 vCPUs, summing to 15 min.", "r²SCAN DFPT permittivity and Born charges with their ground state (8 atoms, 75 k-points, further k-points of its own for the field's response): 8 s on 16 vCPUs (AMD EPYC).", "phono3py and FourPhonon, phonon Boltzmann transport with three-phonon scattering and randomly sampled four-phonon processes, after a fit of force constants to given forces (8 atoms, 1,210 three-phonon q-points): 3.0 min on 16 vCPUs (AMD EPYC).", "Together these used 6.2 vCPU-hours and 18 s of an H100."]}}